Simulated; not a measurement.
{"formula": "C2H6O6S2Zn", "space_group": "Cc", "property": "effective masses", "method": {"name": "r²SCAN+rVV10 without spin–orbit coupling or phonons, as the bare bands' conductivity masses, averaged over each edge's carriers at 300 K", "program": "The DFT code and BoltzTraP2 26.3.1", "known_error": "We have no test on bands as narrow as its holes', whose masses depend strongly on the functional, and whose real carriers often hop as small polarons, while in our tests the electrons' masses of 12 semiconductors were 8% off HSE06's."}, "notes": ["A carrier's mass is the harmonic mean over directions.", "The distance to the next band is the least at one k-point, among the states within 0.1 eV of the edge.", "Coordinates of k are in the reciprocal axes of the conventional cell.", "The remaining notes are on the crystal's structure and ground state.", "The gap in r²SCAN+rVV10 is typically 20 to 30% too narrow, by our tests."], "structure": {"cell": {"a": 8.193, "b": 10.622, "c": 8.871, "beta": 117.08}, "sites": [["Zn", "4a", -0.0057, 0.1436, -0.003], ["H", "4a", 0.0808, 0.1627, 0.5879], ["H", "4a", 0.0684, 0.4407, 0.846], ["H", "4a", 0.0736, 0.4454, 0.6467], ["H", "4a", 0.2385, 0.2371, 0.7817], ["H", "4a", 0.3801, 0.4506, 0.7863], ["H", "4a", 0.3568, 0.3073, 0.1706], ["C", "4a", 0.1228, 0.1726, 0.7228], ["C", "4a", 0.1345, 0.4825, 0.7755], ["O", "4a", 0.0342, 0.0631, 0.2198], ["O", "4a", 0.1202, 0.3088, 0.1116], ["O", "4a", 0.2062, 0.0441, 0.994], ["O", "4a", 0.2355, 0.3017, 0.4255], ["O", "4a", 0.3242, 0.4644, 0.8637], ["O", "4a", 0.4813, 0.2877, 0.2593], ["S", "4a", 0.0795, 0.3477, 0.2595], ["S", "4a", 0.2058, 0.0179, 0.8247]], "relaxed_in": "r²SCAN+rVV10", "starting_structure": "a measured one from the Crystallography Open Database"}, "values": {"electron_mass_mₑ": 1.3, "electron_masses_by_direction_mₑ": {"at 10° from a": 0.94, "along b": 1.0, "at 10° from the normal to the ab plane": 4.0}, "electron_density_of_states_mass_mₑ": 1.6, "effective_density_of_conduction_states_at_300_K_per_cm3": 5.1e+19, "conduction_bottom_at": "Γ", "distance_to_the_next_conduction_band_eV": 0.18, "hole_mass_mₑ": 4.5, "hole_masses_by_direction_mₑ": {"at 2° from a": 1.6, "at 2° from the normal to the ab plane": 32, "along b": 46}, "hole_density_of_states_mass_mₑ": 9.4, "effective_density_of_valence_states_at_300_K_per_cm3": 7.2e+20, "valence_top_at": "zone-boundary point k = (0, 1, 0)", "distance_to_the_next_valence_band_eV": 0.0}, "ground_state": {"method": "r²SCAN+rVV10", "program": "dft", "energy_above_hull_meV_per_atom": 247, "magnetic_order": "none"}, "run_times": {"this_property": ["r²SCAN+rVV10 single point with band energies, 7 runs (34 atoms, 30 k-points): from 8 s (bands at 1 k-point) to 74 s (bands at 320 k-points) on 16 vCPUs (AMD EPYC), summing to 4.5 min.", "BoltzTraP2, band interpolation and Boltzmann transport (34 atoms, 6 bands, 590 irreducible k-points): 41 s on 4 vCPUs (AMD EPYC).", "Together these used 76 vCPU-minutes."]}}